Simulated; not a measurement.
{"fragment": "CH3CH(CH3)NCCH3", "formula": "C5H10N", "face": "NiAl(100)", "about": "Part of a network of reactions for the thermal atomic layer deposition of NiAl on itself. The slab was cut from the crystal at rev-vdW-DF2's lattice (a = 2.881 Å), and is 8.6 Å thick, with its lowest 57% of atoms held and Al outermost. In rev-vdW-DF2 its surface energy is 26% above that of the lowest face that was tried, (110), at chemical potentials midway between those of the film's equilibria with its two neighbouring solids. In rev-vdW-DF2's tests of this slab with Cl, CO and an adatom, a finer k-mesh than the energies' moved an energy of adsorption by up to 0.02 eV (1.4%), a wider cell (where the site was the same) by 0.007 eV (0.4%), and more held layers by 0.03 eV (1.9%), where the percentages are of those energies' mean size.", "method": "Plane-wave PAW DFT. rev-vdW-DF2 made the structures and vibrations, from starts that learned potentials proposed, and r²SCAN+rVV10, optB88-vdW and RPBE are single points on those structures. optB88-vdW is close kin to rev-vdW-DF2, so their agreement shows little, and RPBE has no dispersion, so it binds large fragments too weakly. A star marks what is adsorbed. Each fragment is alone in its cell on a clean face, where a film that grows is crowded and rough. Energies are electronic, with no zero-point energy unless they say so. The slab is Al48Ni36, with its lowest 48 atoms held, in a cell of 1.00 nm² by 27.5 Å, with a dipole correction. Its k-mesh is 2×2 shifted for structures and 3×3 shifted for energies, which are extrapolated from a Gaussian smearing of 0.2 eV. Each energy had a search for lower electronic states. rev-vdW-DF2's also tested for a magnet, and the other methods have spin only where it found one. Free molecules and solids were relaxed in rev-vdW-DF2 too, in cells and meshes of their own, and each method has one cutoff for them and the slab. Atoms count as bonded within 1.22 times the sum of their covalent radii plus 0.1 Å, and hollows of different stacking aren't told apart. Wavenumbers are with the slab held still, so by the reduced mass the stretch of a bond to one of its atoms is too low, by up to about half where that atom is much the lighter.", "search": "The learned potential PET-MAD relaxed 112 starts, which were made by docking it at random sites. It then tried 96 changes to the lowest. Another learned potential relaxed 144 more starts. DFT relaxed 5 of the proposed structures.", "known_errors": ["Against 9 binding energies of H, O and small molecules on Ru, Rh and Ir, derived from measurements, the mean absolute error was 0.33 eV (29% of the mean size) in rev-vdW-DF2, 0.49 (43%) in r²SCAN+rVV10, 0.33 (29%) in optB88-vdW and 0.29 (25%) in RPBE. In rev-vdW-DF2, all of them were too strong. RPBE's error is mostly that of NH₃ and two alkanes, which it binds too weakly or not at all. In rev-vdW-DF2, 7 differences between them of over 0.2 eV (0.61 on average) were 25% off, and 100% had the right sign. So rev-vdW-DF2 missed our pass mark (0.2 eV and 25%, with differences under 50% off and 85% right in sign). Trends between faces are barely tested. No measured case had a halogen, a precursor or a large ligand, or was on Mo or a compound.", "A random 75 early fragments were searched again, about three times as hard and from another seed. In rev-vdW-DF2 that found a state over 0.1 eV lower (3% of a mean formation energy) in 6 of them, by at most 0.8 eV. The larger ones among them had had about 50 to 65 starts on PET-MAD, where later ones have 112."], "formation_energy_eV": {"reaction": "5 CH4(g) + NH3(g) → CH3CH(CH3)NCCH3* + 6.5 H2(g)", "rev-vdW-DF2": 2.49, "r²SCAN+rVV10": 3.02, "optB88-vdW": 2.3, "RPBE": 4.43, "range": "2.13 eV, 70% of their mean size (0.72 eV without RPBE)", "signs": "agree"}, "in_rev-vdW-DF2": {"bonded": "C to 2 Al; N to 2 Al", "bonds_to_the_slab_Å": {"C5–Al(s)": [2.07, 2.08], "N6–Al(s)": [2.0, 2.01]}, "own_bonds_Å": {"C1–C5": 1.52, "C5–N6": 1.55, "N6–C7": 1.5, "C7–C9": 1.53, "C7–C13": 1.53}, "bader_charge_e": -2.16, "bader_charges_e": {"C1": 0.03, "C5": -0.94, "N6": -1.47, "C7": 0.31, "C9": 0.01, "C13": 0.02}, "work_function_eV": {"clean": 4.22, "with_it": 3.77}, "largest_move_of_a_slab_atom_Å": 0.28, "wavenumbers_cm-1": "59 75 96 115 187 191 203 235 277 293 352 387 401 416 539 622 689 815 896 925 936 998 1009 1071 1111 1115 1149 1311 1345 1349 1352 1370 1413 1419 1431 1442 1450 1453 2826 2898 2918 2929 2951 2955 2985 2991 3028 3035", "poses_and_their_eV_above_it_on_the_structures_mesh": [["C to 2 Al; N to 2 Al", 0.0], ["C to 2 Al; N to 2 Al", 0.02], ["C to 1 Al; N to 1 Al", 0.11]], "structure_Å": "C1 0.00 0.00 2.80; H2 -0.26 -0.82 3.49; H3 0.70 0.67 3.33; H4 -0.93 0.58 2.63; C5 0.51 -0.47 1.44; N6 1.79 -1.33 1.40; C7 2.45 -1.85 2.65; H8 3.32 -2.41 2.24; C9 1.61 -2.87 3.42; H10 1.20 -3.64 2.74; H11 2.24 -3.39 4.15; H12 0.77 -2.41 3.96; C13 3.04 -0.77 3.55; H14 3.55 0.01 2.96; H15 2.29 -0.28 4.18; H16 3.79 -1.22 4.22; Al(s) -0.86 -1.19 0.07; Al(s) 0.64 1.04 0.03; Al(s) 2.99 -0.52 0.01; Al(s) 1.50 -2.74 0.00"}, "run_times": ["a search for a fragment's poses with the learned potential PET-MAD (100 atoms): 720 s on 16 vCPUs (AMD EPYC).", "relaxations with a learned potential, and not DFT (100 atoms): 14 s on one shared H100.", "rev-vdW-DF2 relaxation of a slab, 6 runs (84 to 100 atoms): 53 to 740 s each on 16 vCPUs (AMD EPYC, Intel Xeon).", "rev-vdW-DF2 single point on a slab, with a search for lower electronic states, 3 runs (84 to 100 atoms): 37 to 529 s each on 16 vCPUs (AMD EPYC, Intel Xeon).", "r²SCAN+rVV10 single point on a slab, with a search for lower electronic states, 2 runs (84 to 100 atoms): 130 to 305 s each on 16 vCPUs (AMD EPYC, Intel Xeon).", "optB88-vdW single point on a slab, with a search for lower electronic states, 2 runs (84 to 100 atoms): 50 to 73 s each on 16 vCPUs (AMD EPYC, Intel Xeon).", "RPBE single point on a slab, with a search for lower electronic states, 2 runs (84 to 100 atoms): 36 to 44 s each on 16 vCPUs (AMD EPYC, Intel Xeon).", "rev-vdW-DF2 force constants of an adsorbate by finite differences in the DFT code, 3 runs (100 atoms): 578 to 1,200 s each on 16 vCPUs (AMD EPYC, Intel Xeon)."]}